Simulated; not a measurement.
{"material": "amorphous Hf₆₀La₂₁Si₁₀Zr₉ oxide", "family": "amorphous high-κ oxides", "design": {"base": "Hf", "second": "Zr", "second_percent": 9, "third": "Si", "third_percent": 10, "fourth": "La", "fourth_percent": 21, "nitrogen": 0}, "nominal_atomic_percent": {"Hf": 20.73, "La": 7.25, "O": 65.46, "Si": 3.45, "Zr": 3.11}, "method": "One cell of this glass, which learned potentials quenched from the melt and DFT then relaxed. One cell's values scatter about the glass's. Springs kept the hot anions from pairing. So fast a quench leaves more disorder than a real glass has, and the composition may really crystallise or unmix. VASP then calculated the cells in r²SCAN+rVV10 at one k-point, without spin. A cell counts as relaxed if no force is over 0.15 eV/Å. A learned potential proposes how the ions follow a strain or a field, and directions in which it slides are pinned. That can leave one cell's modulus a fifth too high. The moduli are Voigt's averages, an upper bound. Neighbours are counted within 1.32 times the cation's usual distance to its three nearest anions, and their means are over the cations. The mean bond length averages each kind of bond's median. The formation energy is from the elements' crystals and molecules, whose runs had their own cutoff and k-meshes, with no correction. The electrons' responses are plain r²SCAN's. The spectrum is of independent electrons on a finer mesh, with the empty bands raised by HSE06's shift. Tauc's line is fitted where α is 30,000 to 200,000 per cm, and no gap is given where it ends well below the cells' lowest transitions. The index is at 633 nm, from ε∞ in a finite field, with that spectrum's dispersion.", "check_against_measurements": {"summary": "Against measurements on dense films and bulk glasses of oxides and oxynitrides, this method's mean error, and its root-mean-square error in a change, were: density 1% low and 5% (45 cases); Young's modulus 18% low and 21% (29 cases); index 1% high and 3% (34 cases); dielectric constant κ 3% low and 37% (76 cases); Tauc gap 13% low and 23% (31 cases, and 1 with no value). Over amorphous materials of all sorts, they were 1% high and 2% for 50 bond lengths, and 1% high and 13% for 53 coordination numbers. No formation energy or thermal conductivity was compared.", "properties": {"density": {"bar": "met", "least_change_taken_as_resolved": "12%"}, "Young's modulus": {"bar": "missed, with an error in a change of 21% (23% among films), against a bar of 11% and 64% for predicting no change", "least_change_taken_as_resolved": "26%"}, "refractive index": {"bar": "missed, with an error in a change of 4.1% among films, against a bar of 3.5% and 19% for predicting no change", "least_change_taken_as_resolved": "7%"}, "dielectric constant κ": {"bar": "missed, with an error in a change of 37% (45% among films), against a bar of 15% and 90% for predicting no change", "least_change_taken_as_resolved": "57%"}, "Tauc gap": {"bar": "missed, with an error in a change of 23%, against a bar of 9% and 39% for predicting no change", "least_change_taken_as_resolved": "26%"}, "mean bond length": {"bar": "missed, with an error in a change of 2.7% among films, against a bar of 2% and 22% for predicting no change", "least_change_taken_as_resolved": "4%"}, "mean coordination number": {"bar": "missed, with an error in a change of 13% (15% among films), against a bar of 10% and 69% for predicting no change", "least_change_taken_as_resolved": "17%"}}}, "atoms_in_the_cell": {"Hf": 20, "La": 6, "O": 63, "Si": 4, "Zr": 3}, "density_g_per_cm3": 7.189, "youngs_modulus_gpa": 96.602, "mean_coordination": 5.939, "mean_bond_length_angstrom": 2.138, "formation_energy_ev_per_atom": -3.626, "static_dielectric_constant": 14.653, "refractive_index": 1.969, "tauc_gap_ev": 5.67, "bulk_modulus_gpa": 95.156, "shear_modulus_gpa": 36.295, "electronic_dielectric_constant": 3.773, "hse06_gap_between_levels_at_gamma_ev": 5.486, "failures": [], "structure_from_the_learned_potential": {"cubic_cell_side_angstrom": 11.103, "positions_angstrom": {"Hf": [[8.606, 7.773, 11.022], [4.02, 10.833, 5.916], [6.707, 0.641, 8.326], [0.785, 9.723, 2.416], [9.755, 5.405, 8.661], [9.142, 3.342, 11.067], [6.043, 1.142, 0.744], [7.669, 3.69, 3.073], [10.729, 3.933, 5.757], [0.962, 3.089, 9.053], [6.592, 9.083, 6.099], [9.754, 0.232, 0.282], [8.186, 6.192, 5.506], [4.447, 4.11, 0.96], [7.806, 9.625, 2.6], [9.318, 9.074, 7.841], [2.895, 6.045, 9.877], [9.92, 6.309, 2.383], [4.452, 10.182, 2.856], [1.17, 3.445, 1.416]], "La": [[2.708, 6.098, 6.339], [5.109, 8.527, 11.003], [6.201, 5.352, 8.666], [2.323, 6.627, 2.318], [2.963, 0.588, 10.353], [2.889, 2.705, 4.376]], "O": [[0.569, 10.711, 0.708], [8.385, 9.737, 0.41], [4.966, 5.868, 1.843], [8.283, 7.665, 2.066], [4.294, 4.353, 7.176], [2.677, 9.193, 2.585], [1.155, 2.143, 2.974], [9.722, 7.205, 4.408], [6.071, 0.115, 10.116], [10.355, 2.263, 1.394], [5.897, 11.092, 6.586], [1.26, 7.242, 4.854], [4.564, 4.911, 10.196], [6.104, 3.099, 1.933], [5.01, 9.462, 4.667], [3.947, 1.824, 6.313], [4.469, 2.227, 0.14], [5.595, 2.371, 8.313], [1.512, 4.272, 5.46], [8.749, 4.504, 1.659], [10.856, 8.844, 6.365], [2.367, 4.932, 0.417], [3.671, 9.666, 9.361], [8.315, 7.923, 6.588], [2.901, 2.416, 8.586], [3.613, 0.47, 4.048], [6.408, 0.014, 2.403], [7.719, 9.548, 4.534], [3.072, 3.703, 2.369], [8.014, 1.633, 0.342], [0.413, 5.058, 2.43], [0.182, 7.896, 2.274], [9.578, 10.786, 2.375], [0.368, 10.764, 4.105], [6.28, 7.104, 5.524], [5.748, 8.565, 2.32], [7.416, 9.735, 8.014], [6.909, 7.118, 10.396], [9.855, 10.531, 9.444], [1.715, 4.944, 8.635], [10.944, 1.943, 5.32], [2.195, 10.669, 6.665], [10.601, 6.14, 6.565], [1.55, 2.365, 10.863], [4.335, 10.79, 0.925], [9.545, 7.47, 9.104], [9.979, 6.504, 0.433], [10.51, 3.748, 7.708], [9.725, 10.966, 7.08], [8.241, 4.581, 9.743], [8.425, 1.551, 8.274], [10.765, 4.292, 10.248], [0.363, 1.277, 7.99], [2.274, 7.574, 8.234], [9.293, 4.602, 4.509], [10.177, 1.788, 9.975], [4.581, 7.204, 8.921], [6.929, 5.33, 3.974], [4.351, 8.889, 6.926], [8.179, 5.255, 7.256], [8.539, 2.075, 3.719], [3.038, 7.487, 0.165], [3.794, 6.414, 4.222]], "Si": [[9.91, 0.871, 8.519], [10.93, 7.423, 5.527], [3.637, 8.455, 8.306], [4.177, 2.785, 7.625]], "Zr": [[0.387, 11.074, 6.134], [5.548, 6.839, 3.526], [10.355, 1.392, 3.334]]}}, "structure_relaxed_by_dft": {"cubic_cell_side_angstrom": 11.022, "positions_angstrom": {"Hf": [[8.691, 7.796, 10.943], [3.954, 10.892, 5.829], [6.626, 0.846, 8.126], [0.859, 9.419, 2.618], [10.372, 5.563, 9.325], [9.013, 3.221, 10.975], [6.002, 1.07, 0.768], [7.639, 3.731, 3.057], [10.277, 4.021, 5.948], [0.935, 2.913, 9.107], [6.425, 9.031, 6.149], [9.693, 0.181, 0.406], [8.047, 6.246, 5.315], [4.496, 4.023, 0.938], [7.719, 9.478, 2.661], [9.16, 9.047, 7.809], [3.16, 5.683, 9.505], [9.865, 6.124, 2.376], [4.438, 10.116, 2.834], [1.185, 3.258, 1.269]], "La": [[2.286, 6.161, 6.117], [5.114, 8.083, 0.052], [6.554, 5.296, 8.478], [2.301, 6.385, 2.007], [3.158, 0.435, 10.181], [2.619, 2.807, 4.357]], "O": [[0.446, 10.403, 0.948], [8.2, 9.699, 0.469], [4.854, 5.93, 1.764], [8.322, 7.532, 1.945], [3.909, 4.623, 7.415], [2.772, 8.971, 2.436], [1.112, 2.033, 2.898], [9.533, 7.399, 4.262], [5.755, 0.497, 9.824], [10.171, 2.133, 1.421], [5.84, 0.162, 6.402], [1.148, 7.764, 4.589], [4.952, 4.769, 10.127], [6.167, 3.049, 1.84], [4.851, 9.384, 4.663], [3.83, 2.037, 6.259], [4.315, 2.083, 0.399], [5.632, 2.705, 8.023], [1.203, 4.224, 5.535], [8.658, 4.478, 1.546], [10.619, 8.907, 6.333], [2.558, 4.502, 0.103], [3.738, 9.339, 9.468], [8.064, 7.706, 6.783], [2.916, 2.521, 8.631], [3.54, 0.525, 3.953], [6.365, 0.012, 2.495], [7.611, 9.403, 4.61], [3.019, 3.807, 2.361], [7.919, 1.535, 0.277], [0.458, 4.927, 2.242], [0.186, 7.672, 2.103], [9.327, 10.744, 2.489], [0.325, 10.681, 4.141], [6.097, 7.048, 5.517], [5.771, 8.462, 2.417], [7.282, 9.82, 7.941], [7.077, 7.089, 10.227], [9.713, 10.433, 9.433], [1.326, 5.094, 8.819], [10.767, 1.993, 5.37], [2.172, 10.721, 6.667], [10.664, 6.241, 6.264], [1.526, 1.938, 10.803], [4.523, 10.493, 0.838], [9.714, 7.547, 9.075], [10.043, 6.323, 0.231], [10.459, 3.853, 7.913], [9.549, 10.965, 7.084], [8.531, 4.63, 9.609], [8.368, 1.699, 8.307], [10.921, 4.003, 10.64], [0.335, 1.259, 7.982], [2.481, 7.368, 8.091], [9.299, 4.857, 4.12], [10.141, 1.735, 9.959], [4.833, 7.064, 8.743], [6.739, 5.317, 3.89], [4.397, 9.02, 6.971], [8.229, 4.797, 6.58], [8.474, 2.198, 3.877], [3.048, 7.069, 10.903], [3.536, 6.217, 4.146]], "Si": [[9.785, 0.871, 8.524], [10.752, 7.607, 5.335], [3.813, 8.281, 8.272], [4.086, 2.993, 7.575]], "Zr": [[0.322, 0.05, 6.143], [5.309, 6.783, 3.592], [10.233, 1.37, 3.386]]}}, "run_times": ["melt and quench on the learned potential PET-MAD-S 1.6 (with VASP's single points, to correct its pressure), 6 runs (96 to 101 atoms): 5,846 to 8,310 s each on 4 vCPUs (AMD EPYC).", "r²SCAN+rVV10 relaxation in VASP, 6 runs (96 to 101 atoms): 812 to 3,730 s each on 16 vCPUs (AMD EPYC).", "r²SCAN response to a field in VASP, 4 runs (96 to 101 atoms): 1,242 to 3,422 s each on 16 vCPUs (AMD EPYC, Intel Xeon).", "r²SCAN+rVV10 force constants in VASP, 4 runs (96 to 101 atoms): 500 to 1,126 s each on 16 vCPUs (AMD EPYC).", "r²SCAN+rVV10 elastic constants in VASP, 5 runs (96 to 101 atoms): 1,010 to 1,943 s each on 16 vCPUs (AMD EPYC, Intel Xeon).", "HSE06 levels in VASP, 4 runs (96 to 101 atoms): 206 to 442 s each on 16 vCPUs (AMD EPYC).", "r²SCAN optical spectrum in VASP, 4 runs (96 to 101 atoms): 797 to 1,263 s each on 16 vCPUs (AMD EPYC, Intel Xeon).", "r²SCAN+rVV10 elastic constants in VASP, with no result: 1,306 s on 16 vCPUs (AMD EPYC)."]}